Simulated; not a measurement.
{"formula": "C21H13CdNO4", "space_group": "P-1", "property": "relaxed structure and formation energy", "method": {"name": "r²SCAN+rVV10", "program": "dft", "known_error": "On molecular and organic crystals with hydrogen in our tests, none with a Hubbard U, it put 14 formation energies 0.1 eV per atom below their measured enthalpies, and made volumes 5% too small, on average. Its competing phases and elements may have used any of our builds. Put on one zero, their energies agreed within 0.13 meV per atom in nine of ten, but about one magnetic run in fifty ended in another state."}, "notes": ["The hull is built from a list of measured and predicted phases of these elements, in the same method. Most of those were relaxed by a learned potential and then loosely by DFT, which in a few left the potential's cell as it was.", "The formation energy leaves out zero-point energy, which matters with so much hydrogen.", "An organic compound can lie far above the hull and still keep, since its bonds change only over high barriers.", "The groups are judged by their atoms' distances, and leave out bonds to metals.", "A label such as H1 counts that element's sites, in the structure's order.", "The formation energy is relative to N₂ molecules, H₂ molecules, hcp Cd, graphite and O₂ molecules.", "Our list of phases has no other structure of this formula, so none was compared.", "The gap in r²SCAN+rVV10 is typically 20 to 30% too narrow, by our tests."], "structure": {"cell": {"a": 7.675, "b": 10.469, "c": 11.573, "alpha": 111.43, "beta": 94.89, "gamma": 106.32}, "sites": [["N", "2i", 0.1622, 0.3448, 0.1148], ["H", "2i", 0.0319, 0.327, 0.3797], ["H", "2i", 0.0654, 0.4766, 0.2534], ["H", "2i", 0.1093, 0.0973, 0.2994], ["H", "2i", 0.1701, 0.2544, 0.718], ["H", "2i", 0.209, 0.9236, 0.1279], ["H", "2i", 0.2861, 0.2551, 0.9052], ["H", "2i", 0.317, 0.8608, 0.9281], ["H", "2i", 0.3002, 0.7251, 0.7247], ["H", "2i", 0.3776, 0.1502, 0.5907], ["H", "2i", 0.3605, 0.0296, 0.8175], ["H", "2i", 0.3636, 0.7241, 0.517], ["H", "2i", 0.4176, 0.9618, 0.3989], ["H", "2i", 0.4781, 0.6183, 0.3228], ["Cd", "2i", 0.2576, 0.5198, 0.0392], ["C", "2i", 0.0509, 0.1654, 0.6512], ["C", "2i", 0.0786, 0.0581, 0.5446], ["C", "2i", 0.079, 0.2915, 0.2914], ["C", "2i", 0.0998, 0.3773, 0.221], ["C", "2i", 0.1224, 0.1662, 0.2476], ["C", "2i", 0.126, 0.8418, 0.33], ["C", "2i", 0.1586, 0.7267, 0.2201], ["C", "2i", 0.1841, 0.1254, 0.1325], ["C", "2i", 0.2039, 0.2193, 0.0676], ["C", "2i", 0.2263, 0.9959, 0.0793], ["C", "2i", 0.2584, 0.0627, 0.5225], ["C", "2i", 0.281, 0.9579, 0.4177], ["C", "2i", 0.2683, 0.1823, 0.9534], ["C", "2i", 0.2868, 0.9613, 0.9673], ["C", "2i", 0.309, 0.0559, 0.9047], ["C", "2i", 0.3678, 0.5508, 0.8345], ["C", "2i", 0.3615, 0.6497, 0.6665], ["C", "2i", 0.3968, 0.6489, 0.5522], ["C", "2i", 0.4067, 0.5516, 0.7113], ["C", "2i", 0.4778, 0.5499, 0.4777], ["C", "2i", 0.4853, 0.4542, 0.6403], ["O", "2i", 0.0245, 0.6323, 0.1317], ["O", "2i", 0.2824, 0.6302, 0.8955], ["O", "2i", 0.324, 0.7265, 0.2213], ["O", "2i", 0.4181, 0.4647, 0.8739]], "relaxed_in": "r²SCAN+rVV10", "before_relaxation": {"source": "a measured one from the Crystallography Open Database", "space_group": "P-1", "cell": {"a": 7.858, "b": 10.508, "c": 11.554, "alpha": 112.22, "beta": 95.62, "gamma": 105.1}, "sites": [["N", "2i", 0.1739, 0.3446, 0.1117], ["H", "2i", 0.0324, 0.3266, 0.3642], ["H", "2i", 0.0717, 0.4662, 0.2464], ["H", "2i", 0.1011, 0.1136, 0.2936], ["H", "2i", 0.1495, 0.2367, 0.718], ["H", "2i", 0.2033, 0.9364, 0.1262], ["H", "2i", 0.2983, 0.2436, 0.9165], ["H", "2i", 0.3111, 0.8712, 0.9411], ["H", "2i", 0.3139, 0.7154, 0.7211], ["H", "2i", 0.353, 0.1268, 0.5904], ["H", "2i", 0.3611, 0.0249, 0.8363], ["H", "2i", 0.3764, 0.7202, 0.5315], ["H", "2i", 0.3912, 0.9492, 0.4131], ["H", "2i", 0.4922, 0.6186, 0.3344], ["Cd", "2i", 0.2576, 0.5167, 0.0366], ["C", "2i", 0.0482, 0.1629, 0.655], ["C", "2i", 0.0751, 0.0543, 0.5462], ["C", "2i", 0.0777, 0.2962, 0.2885], ["C", "2i", 0.1041, 0.3801, 0.2182], ["C", "2i", 0.1178, 0.1713, 0.2466], ["C", "2i", 0.122, 0.8382, 0.3305], ["C", "2i", 0.154, 0.7228, 0.2171], ["C", "2i", 0.1834, 0.126, 0.1352], ["C", "2i", 0.2089, 0.2206, 0.0698], ["C", "2i", 0.2218, 0.9994, 0.0842], ["C", "2i", 0.2502, 0.0535, 0.5286], ["C", "2i", 0.2726, 0.9485, 0.4238], ["C", "2i", 0.2774, 0.1815, 0.9594], ["C", "2i", 0.2862, 0.9604, 0.9745], ["C", "2i", 0.3152, 0.0517, 0.9119], ["C", "2i", 0.3656, 0.5432, 0.8331], ["C", "2i", 0.3664, 0.6482, 0.6699], ["C", "2i", 0.4032, 0.6507, 0.5576], ["C", "2i", 0.4062, 0.5462, 0.7098], ["C", "2i", 0.4803, 0.5518, 0.4799], ["C", "2i", 0.4811, 0.4493, 0.6371], ["O", "2i", 0.0237, 0.6317, 0.1273], ["O", "2i", 0.2824, 0.6224, 0.8935], ["O", "2i", 0.3132, 0.7194, 0.2194], ["O", "2i", 0.4153, 0.4576, 0.8713]]}}, "values": {"formation_energy_eV_per_atom": -0.211, "energy_above_hull_meV_per_atom": 168, "cohesive_energy_eV_per_atom": 5.46, "band_gap_eV": 2.9, "gap_is_direct": false, "least_direct_gap_eV": 2.93, "density_g_per_cm3": 1.86, "volume_Å3_per_atom": 10.15, "magnetic_order": "none", "covalent_groups_of_non_metals_per_formula_unit": {"C9H7N": 1, "C12H6O4": 1}, "dimensions_of_bonding": 3, "is_polar": false, "nearest_neighbours_Å": {"H–C": 1.08, "C–O": 1.26, "N–C": 1.32, "C–C": 1.37, "N–Cd": 2.28}, "neighbours": {"N": "2 C at 1.32 and 1.37 Å (119° apart) and 1 Cd at 2.28 Å", "H1, H2, H3, H4, H5, H6, H7, H8, H9, H10, H11, H12 and H13": "1 C at 1.08 to 1.09 Å", "Cd": "1 N at 2.28 Å and 6 O at 2.29 to 2.54 Å", "C1, C3, C5, C10, C11, C12, C13, C14, C15, C17, C18 and C21": "1 H at 1.08 to 1.09 Å and 2 C at 1.37 to 1.42 Å (C–C–C 119 to 121°)", "C2, C6, C8, C19 and C20": "3 C at 1.38 to 1.50 Å", "C4": "1 H at 1.08 Å, 1 N at 1.32 Å and 1 C at 1.40 Å (N–C–C 123°)", "C7 and C16": "2 O at 1.26 to 1.28 Å (122° apart) and 1 C at 1.48 to 1.50 Å", "C9": "1 N at 1.37 Å and 2 C at 1.41 and 1.42 Å", "O1 and O4": "1 C at 1.26 to 1.28 Å and 2 Cd at 2.35 to 2.54 Å", "O2 and O3": "1 C at 1.26 to 1.27 Å and 1 Cd at 2.29 to 2.34 Å (C–O–Cd 91 to 97°)"}, "shortest_distances_of_other_pairs_Å": {"Cd–C": 2.68, "Cd–Cd": 3.85}, "lowest_mixture_of_other_formulas": [{"formula": "C", "share_of_atoms": 0.5}, {"formula": "NH3·H2O", "space_group": "Pbca", "share_of_atoms": 0.175, "formation_energy_eV_per_atom": -0.675}, {"formula": "CH4", "space_group": "I-43m", "share_of_atoms": 0.125, "formation_energy_eV_per_atom": -0.258, "structure_is_from": "the Materials Project"}, {"formula": "Cd(OH)2", "space_group": "Cm", "share_of_atoms": 0.125, "formation_energy_eV_per_atom": -1.19, "structure_is_from": "the Materials Project"}, {"formula": "H2O", "space_group": "R-3", "share_of_atoms": 0.075, "formation_energy_eV_per_atom": -1.067, "structure_is_from": "the Materials Project"}], "energy_above_that_mixture_meV_per_atom": 168}, "measured": ["Measured at 150 K: a = 7.858 Å, b = 10.508 Å, c = 11.554 Å, α = 112.22°, β = 95.62° and γ = 105.10° (Rambabu et al., Inorganic Chemistry Frontiers, 2014; COD 4350721). The relaxed volume is 2.4% smaller. In the measured cell, the relaxed fractional coordinates put every atom but H within 0.15 Å of its measured place, and every H within 0.31 Å. A measured place of H is often rough, above all where it was found with X-rays, which hardly see H and put it too near the atom that it is bonded to. One C atom's nearest N in the measured crystal lies at 1.32 Å, and in the relaxed one those two lie 1.37 Å apart. Either the calculation or the measurement may be at fault, since published coordinates are often much less sure than the cell."], "notes_on_the_results": {"notes": ["DFT reaches this structure both by itself and after a learned potential has taken the relaxation's first steps. No distortion of lower symmetry was looked for, except any that an order of spins or orbitals brings, so the crystal may be unstable against one.", "Through its 1 N and 6 O, Cd shares edges with 2 Cd. That count leaves out C.", "No moments survive from a start with parallel spins.", "The band gap is indirect, from the zone-boundary point k = (0.5, −0.5, 0.5) to Γ. The least direct gap lies at Γ. Here k is in the reciprocal axes of the conventional cell."]}, "run_times": {"relaxation_and_ground_state": ["The learned potential PET-MAD, first guess at the structure, which DFT may not use (80 atoms): 50 s on 4 vCPUs (AMD EPYC).", "r²SCAN+rVV10 single point, 3 runs (80 atoms): from 16 s (12 k-points, spin-polarised) to 28 s (60 k-points) on 16 vCPUs (AMD EPYC), summing to 64 s.", "r²SCAN+rVV10 relaxation, 3 runs (80 atoms, 12 k-points): from 14 s (2 steps) to 38 s (11 steps) on 16 vCPUs (AMD EPYC), summing to 88 s.", "r²SCAN+rVV10 single point with band energies, 2 runs (80 atoms, 12 k-points): 28 s (bands at 36 k-points) and 37 s (bands at 64 k-points) on 16 vCPUs (AMD EPYC).", "Together these used 61 vCPU-minutes."]}}